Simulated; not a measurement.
{"formula": "Ba2AuScO6", "space_group": "Fm-3m", "property": "phonon spectrum", "method": {"name": "harmonic phonons by finite displacements in r²SCAN", "program": "The DFT code for the forces and phonopy 4.13 for the interpolation, with our own scripts for the force constants and sums", "known_error": "In our tests of r²SCAN on insulators without moments, the highest optical frequency at Γ, without any longitudinal shift, was typically 1.3% from the measured one (91 crystals) and the entropy at 298 K 1.2% (62), with nine in ten within about 6 and 4%, but one soft polar mode was 30% too low."}, "notes": ["The force constants are from frozen waves at 6 distinct wavevectors, on a superlattice that is at least 16 Å across.", "The LO–TO splitting is from Born charges and ε∞ found by perturbation theory with r²SCAN.", "The sums over the modes are given whether or not the crystal survives to each temperature, and leave out anharmonicity and thermal expansion.", "An instability between the calculated wavevectors could be missed, as could a weak one to a uniform strain.", "The Debye temperature is that of a Debye spectrum with the same mean frequency, and can lie far from the usual one, which rests on the sound waves.", "The dispersion's lines are in the reciprocal axes of the conventional cell, and run from Γ up to the wave that doubles the primitive cell. A point with * is interpolated, which is least sure for the lowest branches, and can make a real mode imaginary. At ζ = 0 the longitudinal modes have their shift for that direction.", "The values leave out spin–orbit coupling.", "The remaining notes are on the crystal's structure and ground state.", "In our tests on compounds of Rh, Ir, Pd, Pt or Au with oxygen or a halogen, the gap in r²SCAN was typically 30 to 50% narrower than HSE06's, which may itself be too wide."], "values": {"has_imaginary_modes": false, "highest_frequency_cm-1": 737, "optical_frequencies_at_gamma_cm-1": [120, 120, 120, 121, 121, 121, 130, 130, 130, 256, 256, 256, 277, 277, 277, 321, 321, 321, 325, 325, 325, 562, 562, 562, 624, 624, 716], "frequencies_at_zone_boundary_cm-1": {"X": [95, 96, 96, 105, 105, 129, 129, 146, 154, 165, 235, 235, 247, 258, 258, 276, 276, 289, 289, 300, 329, 329, 379, 379, 558, 558, 559, 625, 666, 708], "L": [95, 95, 96, 96, 104, 115, 145, 145, 176, 177, 189, 189, 254, 264, 266, 266, 297, 297, 304, 304, 324, 324, 383, 389, 564, 564, 635, 635, 690, 737]}, "dispersion_cm-1": {"(ζ, 0, 0)": {"ζ = 0": [0, 0, 0, 120, 120, 120, 121, 121, 121, 130, 130, 147, 256, 256, 277, 277, 277, 307, 321, 321, 325, 325, 325, 373, 562, 562, 624, 624, 701, 716], "ζ = 1/2": [65, 65, 108, 108, 113, 113, 129, 129, 134, 173, 177, 177, 260, 260, 269, 275, 275, 289, 306, 306, 331, 331, 354, 383, 560, 560, 611, 625, 685, 720], "ζ = 1": [95, 96, 96, 105, 105, 129, 129, 146, 154, 165, 235, 235, 247, 258, 258, 276, 276, 289, 289, 300, 329, 329, 379, 379, 558, 558, 559, 625, 666, 708]}, "(ζ, ζ, 0)": {"ζ = 0": [0, 0, 0, 120, 120, 120, 121, 121, 121, 130, 130, 147, 256, 256, 277, 277, 277, 307, 321, 321, 325, 325, 325, 373, 562, 562, 624, 624, 701, 716], "ζ = 1/2": [82, 84, 100, 109, 112, 123, 134, 144, 166, 177, 186, 186, 257, 260, 265, 277, 281, 304, 305, 315, 318, 325, 368, 390, 559, 564, 618, 635, 686, 726], "ζ = 1": [95, 96, 96, 105, 105, 129, 129, 146, 154, 165, 235, 235, 247, 258, 258, 276, 276, 289, 289, 300, 329, 329, 379, 379, 558, 558, 559, 625, 666, 708]}, "(ζ, ζ, ζ)": {"ζ = 0": [0, 0, 0, 120, 120, 120, 121, 121, 121, 130, 130, 147, 256, 256, 277, 277, 277, 307, 321, 321, 325, 325, 325, 373, 562, 562, 624, 624, 701, 716], "ζ = 1/4*": [58, 58, 95, 113, 115, 115, 138, 138, 147, 149, 157, 157, 261, 261, 268, 287, 287, 288, 310, 310, 326, 326, 352, 385, 565, 565, 626, 626, 685, 730], "ζ = 1/2": [95, 95, 96, 96, 104, 115, 145, 145, 176, 177, 189, 189, 254, 264, 266, 266, 297, 297, 304, 304, 324, 324, 383, 389, 564, 564, 635, 635, 690, 737]}}, "density_of_states": {"bin_width_cm-1": 40, "percent_of_modes": [0, 2, 16, 11, 8, 3, 14, 14, 6, 6, 0, 0, 0, 2, 5, 6, 1, 3, 2]}, "mean_frequency_cm-1": 300, "mean_frequency_by_element_cm-1": {"Ba": 112, "Au": 207, "Sc": 264, "O": 385}, "debye_temperature_of_the_mean_frequency_K": 576, "widest_gap_cm-1": 168, "branch_groups": [{"branches": 12, "range_cm-1": [0, 238], "kinetic_energy_percent": {"Ba": 49, "O": 30, "Au": 19}}, {"branches": 12, "range_cm-1": [247, 390], "kinetic_energy_percent": {"O": 73, "Sc": 21}}, {"branches": 4, "range_cm-1": [558, 637], "kinetic_energy_percent": {"O": 94}}, {"branches": 1, "range_cm-1": [666, 701], "kinetic_energy_percent": {"O": 95}}, {"branches": 1, "range_cm-1": [708, 737], "kinetic_energy_percent": {"O": 97}}], "zero_point_energy_meV_per_atom": 55.9, "vibrational_free_energy_meV_per_atom": {"50 K": 56, "100 K": 54, "200 K": 42, "298 K": 22, "600 K": -77, "1000 K": -265}, "vibrational_entropy_J_per_K_mol_atoms": {"50 K": 1.6, "100 K": 6.2, "200 K": 15.7, "298 K": 23.2, "600 K": 38.7, "1000 K": 51.0}, "isochoric_heat_capacity_J_per_K_mol_atoms": {"50 K": 3.8, "100 K": 10.0, "200 K": 17.2, "298 K": 20.4, "600 K": 23.6, "1000 K": 24.4}, "isochoric_specific_heat_at_298_K_J_per_g_K": 0.333, "mean_on_site_force_constant_N_per_m": {"Ba": 113, "Au": 707, "Sc": 203, "O": 170}, "rms_displacement_along_one_axis_at_298_K_Å": {"Ba": 0.073, "Au": 0.046, "Sc": 0.064, "O": 0.085}, "rms_displacement_along_one_axis_at_0_K_Å": {"Ba": 0.034, "Au": 0.024, "Sc": 0.04, "O": 0.059}}, "structure": {"cell": {"a": 8.189}, "sites": [["Ba", "8c", 0.25, 0.25, 0.25], ["Au", "4a", 0, 0, 0], ["Sc", "4b", 0.5, 0.5, 0.5], ["O", "24e", 0.2449, 0, 0]], "relaxed_in": "r²SCAN", "starting_structure": "a calculated one from the Open Quantum Materials Database"}, "ground_state": {"method": "r²SCAN", "program": "dft", "energy_above_hull_meV_per_atom": 1, "magnetic_order": "none"}, "notes_on_the_results": {"notes": ["The optical frequencies at Γ are without the shift of the longitudinal modes, which takes none above the highest.", "The zone's boundary is listed only where a wave doubles the cell. The softest mode there has 100% of its kinetic energy on Ba, and moves the atoms mostly along the wavevector. Ba moves furthest."]}, "run_times": {"this_property": ["r²SCAN single point (10 atoms, 256 k-points): 10 s on 4 vCPUs (AMD EPYC).", "r²SCAN single point, 24 runs: from 9 s (10 atoms, 256 k-points) to 51 s (40 atoms, 64 k-points) on 16 vCPUs (AMD EPYC), summing to 12 min.", "r²SCAN DFPT permittivity and Born charges with their ground state (10 atoms, 5×5×5 k-mesh, 7×7×7 k-mesh for the density and further k-points of its own for the field's response): 42 s on 4 vCPUs (AMD EPYC).", "phonopy, phonon spectrum and thermal properties from given force constants (10 atoms): 2 s on 4 vCPUs (AMD EPYC).", "phonopy, phonon density of states from given force constants (10 atoms): 2 s on 4 vCPUs (AMD EPYC).", "phonopy, phonon dispersion from given force constants (10 atoms): 2 s on 4 vCPUs (AMD EPYC).", "Together these used 3.2 vCPU-hours."]}}